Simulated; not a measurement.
{"formula": "Sr6ZrO8", "space_group": "Fm-3m", "property": "point defect", "of": {"defect": "O vacancy", "site": ["O", "24e", 0.211, 0, 0]}, "method": {"name": "DD-RSH-CAM supercell at one k-point, with the atoms held where r²SCAN left them after a search in PBEsol, and corrected for its size", "program": "VASP 6.6.1, with our DFT code for the band gap and the permittivities, and pydefect 0.10.1 for the correction", "known_error": "Seven anion vacancies' levels were 0.2 eV from measured ones on average."}, "notes": ["VASP then ran DD-RSH-CAM on three of the defect's structures and on the perfect cell, with the atoms held. Those are the states that were stable in r²SCAN or might become so, and the hybrid hasn't tested any other charge. The valence-band top is the perfect cell's highest level, moved by r²SCAN's step from its k-point to the true top, and the gap of 6.9 eV is DD-RSH-CAM's by our DFT code. DD-RSH-CAM's share of exact exchange falls from 100% at short range to 30% at long range, which is the inverse of the crystal's electronic permittivity, and is half way between at 0.4 Å. Where a band edge is made of d levels whose shell isn't full, DD-RSH-CAM's gap can be far too wide: by 1 to 3 eV in the monoxides from MnO to NiO (Liu et al., 2020, J. Phys.: Condens. Matter 32, 015502). In our tests it is 0.7 eV too wide in TiO₂, whose shell is empty, and in LiCoO₂, whose cobalt has no moment, it is 6.5 eV where HSE06 gives 4.2.", "The remaining notes are on the crystal's structure and ground state.", "The gap in r²SCAN is typically 20 to 30% too narrow, by our tests."], "caution": "Some of these results are doubtful; see the notes after them.", "values": {"host_band_gap_eV": 6.92, "stable_charges": [2, 1, 0], "further_charges_may_be_stable": true, "transition_levels": [{"charges": "+2/+1", "above_valence_band_eV": 3.91, "below_conduction_band_eV": 3.01}, {"charges": "+1/0", "above_valence_band_eV": 5.31, "below_conduction_band_eV": 1.61}]}, "structure": {"cell": {"a": 10.145}, "sites": [["Sr", "24d", 0, 0.25, 0.25], ["Zr", "4a", 0, 0, 0], ["O", "8c", 0.25, 0.25, 0.25], ["O", "24e", 0.211, 0, 0]], "relaxed_in": "r²SCAN", "starting_structure": "a calculated one from the Alexandria database"}, "ground_state": {"method": "r²SCAN", "program": "our DFT code", "energy_above_hull_meV_per_atom": 19, "magnetic_order": "none"}, "notes_on_the_results": {"notes": ["Charges from +2 to 0 were calculated, in a supercell of 60 atoms whose images lie 10.1 Å apart. There, at one mean-value k-point, away from Γ, VASP relaxed six defect structures with PBEsol, and then, with r²SCAN, the best at each charge that the defect held. A relaxation stops, often at its first step in the second functional, once it is predicted to gain under 4 meV more in the first or 8 meV in the second, and that gain is counted. One that runs out of steps may have up to 50 meV left. The size correction (after Kumagai and Oba) uses a static permittivity of 13.7. Of two sites it is on the one that is lowest at a charge of +2, by 1.29 eV in PBEsol. Its other charges were started only there, and on another site its levels may differ.", "As the Fermi level rises through the gap, the defect's charge goes from +2 to +1, then 0. (+2/+1) lies 3.91 eV above the valence-band top and 3.01 eV below the conduction-band bottom. (+1/0) lies 5.31 eV above the valence-band top and 1.61 eV below the conduction-band bottom. No negative state was found to be stable in the gap.", "Counting from the valence-band top, the study from r²SCAN's energies, in HSE06's gap of 5.3 eV, has (+2/+1) at 2.73 eV; (+1/0) at 4.18 eV. That puts (+2/+1) 2.57 eV and (+1/0) 1.12 eV below HSE06's conduction-band bottom.", "At a charge of +2, its nearest Zr (at first 2.14 Å away) moves about 0.3 Å outwards, and its 4 nearest Sr (at first 2.57 Å away) move about 0.2 Å outwards. At a charge of +1, with one unpaired electron and 64% of the atoms' spin on one Zr and four Sr, its nearest Zr (at first 2.14 Å away) moves about 0.2 Å outwards, and its 4 nearest Sr (at first 2.57 Å away) move about 0.1 Å outwards. At a charge of 0, its nearest Zr (at first 2.14 Å away) moves about 0.1 Å outwards, and its 4 nearest Sr (at first 2.57 Å away) move about 0.05 Å outwards.", "No run was made at a negative charge, since the search stops where PBEsol shows no level of the defect's own for more electrons, so such a state isn't ruled out."]}, "run_times": {"this_property": ["Our DFT code, r²SCAN DFPT permittivity and Born charges with their ground state (15 atoms, 4×4×4 k-mesh, further k-points of its own for the field's response): 13 s on 16 vCPUs (AMD EPYC).", "Our DFT code, RPA@r²SCAN dielectric matrix at one q-point with its ground state (15 atoms, 4 k-points, 1,089 empty bands, 150 eV screening cutoff): 20 s on 16 vCPUs (AMD EPYC).", "Our DFT code, DD-RSH-CAM single point (15 atoms, 3×3×3 k-mesh): 20 s on 16 vCPUs (AMD EPYC).", "Our DFT code, DD-RSH-CAM's screened stand-in single point with band energies (15 atoms, 3×3×3 k-mesh, bands at 1 k-point): 29 s on 16 vCPUs (AMD EPYC).", "Our DFT code, r²SCAN single point (15 atoms, 4×4×4 k-mesh): 7 s on 4 vCPUs (Intel Xeon 6975P-C).", "Our DFT code, HSE06 single point with band energies (15 atoms, 3×3×3 k-mesh, bands at 1 k-point): 19 s on 16 vCPUs (AMD EPYC).", "Our DFT code, r²SCAN single point with band energies (15 atoms, 4×4×4 k-mesh, bands at 4 k-points): 6 s on 4 vCPUs (Intel Xeon).", "Our DFT code, r²SCAN DFPT Γ-point phonons, permittivity and Born charges with their ground state (15 atoms, 4×4×4 k-mesh, further k-points of its own for the field's response): 73 s on 4 vCPUs (AMD EPYC 9R45).", "pydefect, finite-size charge corrections, 8 runs: 2 s each on 4 vCPUs, summing to 16 s.", "Its runs, timed or not, include those on the perfect crystal, and the semilocal search for the defect's structures."]}}